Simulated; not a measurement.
{"formula": "BaLa2O4", "space_group": "Cmcm", "property": "Bader charges", "method": {"name": "r²SCAN, with Bader's analysis of the density", "program": "our DFT code", "known_error": "In our tests on over 100 crystals, our DFT code's and VASP's mean charges of an element differed by 0.01 e in the median, and by about 0.3 e at most, in perchlorates, where our DFT code's match a calculation with all the electrons."}, "notes": ["A Bader charge is not an oxidation state: in a salt it's usually smaller, and in an alloy it also counts how the atoms share the space.", "Our own script averages the atoms' charges, and gives any maximum of the density on a bond between two like atoms of a non-metal or metalloid to those atoms.", "The remaining notes are on the crystal's structure and ground state.", "The gap in r²SCAN is typically 20 to 30% too narrow, by our tests."], "caution": "The crystal's structure or ground state is in some doubt; see the notes after the results.", "structure": {"cell": {"a": 3.632, "b": 12.032, "c": 11.789}, "sites": [["Ba", "4c", 0, 0.1131, 0.25], ["La", "8f", 0, 0.3674, 0.0729], ["O", "4a", 0, 0, 0], ["O", "4c", 0, 0.4585, 0.25], ["O", "8f", 0, 0.2628, 0.6053]], "relaxed_in": "r²SCAN", "starting_structure": "a calculated one from the Alexandria database"}, "values": {"mean_charges_e": {"Ba": 1.53, "La": 2.06, "O": -1.41}, "mean_basin_volumes_Å3": {"Ba": 24.2, "La": 19.2, "O": 16.6}}, "ground_state": {"method": "r²SCAN", "program": "our DFT code", "energy_above_hull_meV_per_atom": 40, "magnetic_order": "none"}, "notes_on_the_results": {"notes": ["The remaining notes are on the crystal's structure and ground state.", "The crystal lies 40 meV per atom above another structure of this formula, one from the Materials Project in space group Pnma."]}, "run_times": {"this_property": ["Our DFT code, r²SCAN single point with Bader charges (14 atoms, 180 k-points): 27 s on 4 vCPUs (AMD EPYC)."]}}